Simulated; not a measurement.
{"formula": "Sr5Bi2OS", "space_group": "P4/mmm", "property": "band gap", "method": {"name": "HSE06, without phonons or spin–orbit coupling, but for the values that name the coupling", "program": "dft", "known_error": "In our tests on 56 compounds of Tl, Pb or Bi, HSE06 without spin–orbit coupling missed the measured gap by 0.5 eV on average, and was usually too wide."}, "notes": ["The change that spin–orbit coupling makes to the gap is from HSE06 made self-consistent with it.", "In our tests on 16 gaps under 4 eV, HSE06 with the coupling was 0.2 eV narrower than measured on average, and it can be 1 eV narrower in an ionic crystal."], "values": {"band_gap_eV": 1.47, "gap_type": "direct", "valence_top_at": "Γ", "conduction_bottom_at": "Γ", "least_direct_gap_eV": 1.47, "band_gap_with_spin_orbit_eV": 0.9, "least_direct_gap_with_spin_orbit_eV": 0.9}, "structure": {"cell": {"a": 4.886, "c": 11.716}, "sites": [["Sr", "1a", 0, 0, 0], ["Sr", "2e", 0, 0.5, 0.5], ["Sr", "2h", 0.5, 0.5, 0.2458], ["Bi", "2g", 0, 0, 0.2895], ["O", "1d", 0.5, 0.5, 0.5], ["S", "1c", 0.5, 0.5, 0]], "relaxed_in": "r²SCAN+rVV10", "starting_structure": "a calculated one from the Alexandria database"}, "ground_state": {"method": "r²SCAN+rVV10", "program": "dft", "energy_above_hull_meV_per_atom": 76, "band_gap_eV": 1.21, "band_gap_with_spin_orbit_eV": 0.68, "magnetic_order": "none"}, "run_times": {"this_property": ["HSE06 single point, 2 runs (9 atoms): 8 s (16 k-points) and 14 s (64 k-points) on 16 vCPUs (AMD EPYC).", "HSE06+SOC single point (9 atoms, 16 k-points): 36 s on 16 vCPUs (AMD EPYC).", "Together these used 15 vCPU-minutes."]}}